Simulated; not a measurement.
{"formula": "C12H16N2O5", "space_group": "P-1", "property": "relaxed structure and formation energy", "method": {"name": "r²SCAN+rVV10", "program": "dft", "known_error": "On molecular and organic crystals with hydrogen in our tests, none with a Hubbard U, it put 14 formation energies 0.1 eV per atom below their measured enthalpies, and made volumes 5% too small, on average. Its competing phases and elements may have used any of our builds. Put on one zero, their energies agreed within 0.13 meV per atom in nine of ten, but about one magnetic run in fifty ended in another state."}, "notes": ["The hull is built from a list of measured and predicted phases of these elements, in the same method. Most of those were relaxed by a learned potential and then loosely by DFT, which in a few left the potential's cell as it was.", "The formation energy leaves out zero-point energy, which matters with so much hydrogen, and in our tests those of compounds rich in N–H bonds lay 0.06 to 0.19 eV per atom below their measured enthalpies.", "The cohesive energy is relative to free atoms, and not to free molecules.", "An organic compound can lie far above the hull and still keep, since its bonds change only over high barriers.", "The groups are judged by their atoms' distances, and leave out bonds to metals.", "A label such as C1 counts that element's sites, in the structure's order.", "The formation energy is relative to graphite, H₂ molecules, O₂ molecules and N₂ molecules.", "Our list of phases has no other structure of this formula, so none was compared.", "In a crystal of molecules, the gap in r²SCAN+rVV10 was typically 35 to 45% narrower than by G₀W₀ in our tests."], "structure": {"cell": {"a": 7.07, "b": 7.527, "c": 11.493, "alpha": 82.54, "beta": 77.62, "gamma": 88.75}, "sites": [["C", "2i", 0.0254, 0.286, 0.4835], ["C", "2i", 0.0831, 0.8275, 0.425], ["C", "2i", 0.1062, 0.7819, 0.0478], ["C", "2i", 0.1265, 0.6025, 0.1187], ["C", "2i", 0.1956, 0.0553, 0.6344], ["C", "2i", 0.2283, 0.2868, 0.4677], ["C", "2i", 0.2485, 0.8185, 0.9271], ["C", "2i", 0.3132, 0.1676, 0.546], ["C", "2i", 0.4131, 0.4169, 0.7567], ["C", "2i", 0.3926, 0.1253, 0.1711], ["C", "2i", 0.4584, 0.7928, 0.9379], ["C", "2i", 0.475, 0.557, 0.6502], ["H", "2i", 0.0466, 0.6276, 0.5761], ["H", "2i", 0.0425, 0.212, 0.9662], ["H", "2i", 0.0838, 0.0308, 0.2848], ["H", "2i", 0.1199, 0.884, 0.1049], ["H", "2i", 0.1885, 0.3498, 0.1074], ["H", "2i", 0.2145, 0.7327, 0.8642], ["H", "2i", 0.2393, 0.8352, 0.4067], ["H", "2i", 0.2294, 0.9569, 0.8893], ["H", "2i", 0.2554, 0.9599, 0.6953], ["H", "2i", 0.2606, 0.3869, 0.7655], ["H", "2i", 0.2477, 0.4718, 0.3205], ["H", "2i", 0.4332, 0.4664, 0.8385], ["H", "2i", 0.4677, 0.1616, 0.5372], ["H", "2i", 0.4846, 0.8534, 0.015], ["H", "2i", 0.4912, 0.651, 0.9576], ["H", "2i", 0.4981, 0.2945, 0.747], ["O", "2i", 0.0946, 0.5828, 0.2291], ["O", "2i", 0.1786, 0.4715, 0.0539], ["O", "2i", 0.2152, 0.1735, 0.1744], ["O", "2i", 0.363, 0.63, 0.5918], ["O", "2i", 0.442, 0.0149, 0.2485], ["N", "2i", -0.0024, 0.9406, 0.3519], ["N", "2i", 0.3296, 0.4044, 0.3755]], "relaxed_in": "r²SCAN+rVV10", "before_relaxation": {"source": "a measured one from the Crystallography Open Database", "space_group": "P-1", "cell": {"a": 7.173, "b": 7.612, "c": 11.919, "alpha": 80.46, "beta": 75.81, "gamma": 87.9}, "sites": [["C", "2i", 0.0277, 0.2822, 0.4844], ["C", "2i", 0.0849, 0.8298, 0.4259], ["C", "2i", 0.1013, 0.7737, 0.0532], ["C", "2i", 0.1312, 0.5968, 0.1233], ["C", "2i", 0.1838, 0.054, 0.6375], ["C", "2i", 0.2277, 0.282, 0.4713], ["C", "2i", 0.2413, 0.8153, 0.9325], ["C", "2i", 0.3041, 0.1646, 0.5502], ["C", "2i", 0.403, 0.4272, 0.7518], ["C", "2i", 0.4055, 0.1221, 0.1725], ["C", "2i", 0.4495, 0.7927, 0.9378], ["C", "2i", 0.472, 0.5664, 0.646], ["H", "2i", 0.0285, 0.6401, 0.5691], ["H", "2i", 0.0315, 0.2225, 0.9575], ["H", "2i", 0.081, 0.018, 0.296], ["H", "2i", 0.1129, 0.8684, 0.0989], ["H", "2i", 0.191, 0.36, 0.114], ["H", "2i", 0.2128, 0.7356, 0.881], ["H", "2i", 0.2204, 0.8285, 0.416], ["H", "2i", 0.221, 0.9395, 0.8971], ["H", "2i", 0.2359, 0.9726, 0.6912], ["H", "2i", 0.2687, 0.3972, 0.7583], ["H", "2i", 0.272, 0.455, 0.332], ["H", "2i", 0.4128, 0.4732, 0.8222], ["H", "2i", 0.4389, 0.1613, 0.5435], ["H", "2i", 0.4679, 0.8448, 0.0051], ["H", "2i", 0.4774, 0.6638, 0.9527], ["H", "2i", 0.4825, 0.3203, 0.744], ["O", "2i", 0.1166, 0.5794, 0.2278], ["O", "2i", 0.1712, 0.4663, 0.0625], ["O", "2i", 0.2285, 0.1676, 0.178], ["O", "2i", 0.3674, 0.6402, 0.5878], ["O", "2i", 0.4564, 0.0152, 0.2466], ["N", "2i", 0.0067, 0.9416, 0.3512], ["N", "2i", 0.334, 0.3987, 0.3791]]}}, "values": {"formation_energy_eV_per_atom": -0.407, "energy_above_hull_meV_per_atom": 138, "cohesive_energy_eV_per_atom": 4.8, "band_gap_eV": 3.5, "gap_is_direct": false, "least_direct_gap_eV": 3.56, "density_g_per_cm3": 1.5, "volume_Å3_per_atom": 8.46, "magnetic_order": "none", "covalent_groups_of_non_metals_per_formula_unit": {"C7H9N2O": 1, "C5H7O4": 1}, "dimensions_of_bonding": 0, "is_polar": false, "nearest_neighbours_Å": {"H–N": 1.03, "H–O": 1.04, "C–H": 1.08, "C–O": 1.22, "C–N": 1.34}, "neighbours": {"C1 and C8": "1 H at 1.08 Å and 2 C at 1.37 to 1.41 Å (C–C–C 119 to 120°)", "C2 and C5": "1 H at 1.08 Å, 1 N at 1.34 Å and 1 C at 1.37 Å (N–C–C 121°)", "C3, C7 and C11": "2 H at 1.09 to 1.10 Å (105 to 107° apart) and 2 C at 1.50 to 1.53 Å (C–C–C 113 to 115°)", "C4 and C10": "2 O at 1.23 to 1.31 Å (123° apart) and 1 C at 1.50 to 1.52 Å", "C6": "1 N at 1.37 Å and 2 C at 1.40 and 1.41 Å", "C9": "3 H at 1.09 Å and 1 C at 1.50 Å", "C12": "1 O at 1.22 Å, 1 N at 1.38 Å and 1 C at 1.50 Å", "H1, H2, H4, H6, H7, H8, H9, H10, H12, H13, H14, H15 and H16": "1 C at 1.08 to 1.10 Å", "H3": "1 N at 1.05 Å, facing 1 O at 1.68 Å (N–H···O 178°)", "H5": "1 O at 1.04 Å, facing 1 O at 1.48 Å (O–H···O 175°)", "H11": "1 N at 1.03 Å, facing 1 O at 1.79 Å (N–H···O 177°)", "O1, O3, O4 and O5": "1 C at 1.22 to 1.29 Å", "O2": "1 H at 1.04 Å and 1 C at 1.31 Å", "N1 and N2": "1 H at 1.03 to 1.05 Å and 2 C at 1.34 to 1.38 Å (C–N–C 121 to 128°)"}, "lowest_mixture_of_other_formulas": [{"formula": "NH3·H2O", "space_group": "Pbca", "share_of_atoms": 0.4, "formation_energy_eV_per_atom": -0.675}, {"formula": "C", "share_of_atoms": 0.343}, {"formula": "H2O", "space_group": "R-3", "share_of_atoms": 0.257, "formation_energy_eV_per_atom": -1.067, "structure_is_from": "the Materials Project"}], "energy_above_that_mixture_meV_per_atom": 138}, "measured": ["Measured at 173 K: a = 7.173 Å, b = 7.612 Å, c = 11.919 Å, α = 80.46°, β = 75.81° and γ = 87.90° (CrystEngComm, 2007; COD 7202559). The relaxed volume is 4.8% smaller. In the measured cell, the relaxed fractional coordinates put every atom but H within 0.16 Å of its measured place, and every H within 0.27 Å. A measured place of H is often rough, above all where it was found with X-rays, which hardly see H and put it too near the atom that it is bonded to."], "notes_on_the_results": {"notes": ["DFT reaches this structure both by itself and after a learned potential has taken the relaxation's first steps. No distortion of lower symmetry was looked for, except any that an order of spins or orbitals brings, so the crystal may be unstable against one.", "The strongest bonds, judged by their lengths, form separate C₇H₉ON₂ and C₅H₇O₄ groups, and the shortest contact between those is H–O at 1.48 Å. That joins two of one kind of part, and not parts of different kinds. Between atoms other than H it is O–O at 2.52 Å.", "No moments survive from a start with parallel spins.", "The band gap is indirect, from the zone-boundary point k = (0, 0.5, 0) to the zone-boundary point k = (0.5, 0, 0.5). The least direct gap lies at the zone-boundary point k = (0.5, 0, 0.5). Here k is in the reciprocal axes of the conventional cell."]}, "run_times": {"relaxation_and_ground_state": ["The learned potential PET-MAD, first guess at the structure, which DFT may not use (70 atoms): 44 s on 4 vCPUs (AMD EPYC).", "r²SCAN+rVV10 single point, 2 runs (70 atoms, 18 k-points, spin-polarised): 9 to 17 s each on 16 vCPUs.", "r²SCAN+rVV10 relaxation, 5 runs (70 atoms): from 10 s (12 k-points, 8 steps) to 37 s (12 k-points, 10 steps) on 16 vCPUs, summing to 1.7 min.", "r²SCAN+rVV10 single point with band energies, 2 runs (70 atoms, 18 k-points): 9 s (bands at 37 k-points) and 38 s (bands at 81 k-points) on 16 vCPUs.", "Together these used 49 vCPU-minutes."]}}